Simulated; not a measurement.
{"formula": "LiAm2RuO6", "space_group": "P2_1/c", "property": "electric field gradients and quadrupole couplings", "method": {"name": "r²SCAN", "program": "dft", "known_error": "In our tests on 74 crystals, none a known magnet or with a U, 83 quadrupole couplings lay typically 10% from the measured ones, but small ones can be far off, and in four salts with nearly degenerate d orbitals Fe's Mössbauer splittings were mostly 1.6 to 3 times too large."}, "notes": ["The gradients are for atoms at rest. Vzz is the tensor's principal value of largest size. A coupling is the size of eQVzz/h, for the isotope's tabulated quadrupole moment Q (Stone, IAEA, INDC(NDS)-0833, 2021). A site's number counts its element's sites in the structure's order.", "Spin–orbit coupling is left out, which can move the gradients at and beside Am. In our tests it moved some heavy elements' by next to nothing, and Bi's in Bi₂Se₃ by over half.", "The gradients are those of the magnetic state, whose order, uneven filling of the orbitals or slight distortion can give a site a gradient or an asymmetry that the structure's symmetry forbids. Where it makes a site's atoms differ, the largest is given. An NQR line leaves out the hyperfine field of that order, which would split it.", "The remaining notes are on the crystal's structure and ground state.", "Nearly all the compounds of Am from which the hull is built are copies of like elements' compounds, so a missing competing phase is likelier than usual.", "A partly filled 5f shell has several states in r²SCAN, and a calculation can end in one that is up to 0.1 eV per atom above the lowest, with another gap and another ranking of the magnetic orders. In our tests against measurement, r²SCAN bound trivalent americium too weakly, by about 0.8 eV for each Am atom, and tetravalent by 0.4. So it can make americium divalent where it really isn't.", "The ground state's moments on americium are the spins alone, without the orbital moments that spin–orbit coupling brings. In trivalent americium, the usual kind, the orbital moment cancels the spin, so americium may really have no moment.", "r²SCAN puts the filled 5f levels of americium too high and the empty ones too low, so the real gap may be much wider than r²SCAN's, as it was by 1.5 to 2 eV in our tests of three dioxides.", "The magnetic orders were compared without spin–orbit coupling, which is strong on Ru, and can change which is lowest.", "r²SCAN can choose the wrong magnetic order, or give one to a crystal that really has none."], "caution": "Some of these results are doubtful; see the notes after them.", "values": {"sites": {"Li": {"Vzz_1e21_V_per_m2": -0.138, "asymmetry": 0.48, "Vzz_axis": "at 16° to its shortest bond (to O)", "isotope": "7Li", "quadrupole_coupling_size_MHz": 0.134, "highest_NQR_line_MHz": 0.069}, "Am": {"Vzz_1e21_V_per_m2": null}, "Ru": {"Vzz_1e21_V_per_m2": -2.01, "asymmetry": 0.96, "isotope": "101Ru", "quadrupole_coupling_size_MHz": 22.4, "highest_NQR_line_MHz": 5.96}, "O1": {"Vzz_1e21_V_per_m2": 4.42, "asymmetry": 0.58, "isotope": "17O", "quadrupole_coupling_size_MHz": 2.74, "highest_NQR_line_MHz": 0.776}, "O2": {"Vzz_1e21_V_per_m2": 5.04, "asymmetry": 0.83, "isotope": "17O", "quadrupole_coupling_size_MHz": 3.12, "highest_NQR_line_MHz": 0.849}, "O3": {"Vzz_1e21_V_per_m2": 4.84, "asymmetry": 0.34, "isotope": "17O", "quadrupole_coupling_size_MHz": 3.0, "highest_NQR_line_MHz": 0.88}}}, "structure": {"cell": {"a": 5.37, "b": 5.781, "c": 9.214, "beta": 125.02}, "sites": [["Li", "2a", 0, 0, 0], ["Am", "4e", 0.2397, 0.0734, 0.7494], ["Ru", "2d", 0.5, 0, 0.5], ["O", "4e", 0.1455, 0.1732, 0.4544], ["O", "4e", 0.2804, 0.7044, 0.4496], ["O", "4e", 0.3489, 0.0334, 0.2496]], "relaxed_in": "r²SCAN", "starting_structure": "a guess, made by putting other elements into another crystal's structure, with its cell estimated from like compounds, by learned potentials and a fit to DFT's volumes"}, "ground_state": {"method": "r²SCAN", "program": "dft", "energy_above_hull_meV_per_atom": 25, "magnetic_order": "ferrimagnetic"}, "notes_on_the_results": {"notes": ["In 10²¹ V/m², Vzz comes out as −27.0 (asymmetry 0.42) at Am. That isn't given as a value, since the f shell may be partly filled, and this calculation can't be relied on for which of its orbitals are filled.", "Where the asymmetry is near 1, Vzz's sign and axis say little."]}, "run_times": {"this_property": ["r²SCAN single point with electric field gradients, 2 runs (20 atoms, spin-polarised): 3.1 min (378 k-points) and 3.5 min (768 k-points) on 16 vCPUs (Intel Xeon)."]}}